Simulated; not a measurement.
{"material": "amorphous SiO₂/largely crystalline HfO₂ with an oxide layer of 50% Al and 50% Ti, at 3.6×10¹⁴ cations/cm²", "family": "thinner and thicker dipole layers between amorphous silica and largely crystalline hafnia", "design": {"dopant": "Al", "codopant": "Ti", "share": 50, "cations": 4}, "added_cations_1e14_per_cm2": {"Al": 1.81, "Ti": 1.81}, "method": "Learned potentials made this structure. NEP89 quenched the two films, and PET-MAD relaxed them, and then, with every mass set to 25 u, melted the middle of the stack at 5000 K, held it at 3200 K for 4.5 ps, cooled it to 1400 K in 9 ps and then to 100 K, and relaxed it. r²SCAN at 500 eV (PAW, Γ point, dipole correction) then relaxed it for up to 12 steps, towards 0.12 eV/Å. Atoms tagged 0 stayed where the potentials put them, and those tagged 2 moved as one body. The undoped stacks' and crystalline oxides' values were calculated beforehand in the DFT code, with the same PAW files. A threshold shift is the vacuum step of a blank, which is the same stack with a layer of HfO₂, less this stack's. The blank's layer has as many cations as this one. What HSE06 adds to the blank is taken from a blank with eight. No cell was tested for whether bonds still join the silica to the hafnia.", "check_against_measurements": "At this dose the method failed its check. With La, Al and Y, mean shifts from the blank were 0.165 V off, where predicting no shift gives 0.166, though the three came out in the measured order. From the stack with no layer, which wasn't the check's zero, they were 0.05 V off. The measured values were interpolated or scaled from other doses, and the other elements and quantities are unchecked at this one. Measured with Al alone, in other stacks: +40 mV for each 10¹⁴/cm² (Suarez-Segovia et al., IEEE Electron Device Letters), and +0.12 V for 0.56 nm of its oxide (Zheng et al., IEEE Transactions on Electron Devices, 2022). Measured with Ti alone, in other stacks: about +0.25 V for 1 nm of its oxide (Maeng et al., Applied Physics Letters 96, 082905, 2010).", "limits": "There is no silicon channel, gate metal or fixed charge, and the layer was put at the interface by hand. The potentials have no explicit long-range electrostatics. PET-MAD's energies favour large dipoles more than r²SCAN's do, so it probably exaggerates differences between layers. The slab's free faces can set its gap. The melt's height is fixed by an assumed volume for each oxide, which the added thickness mostly repeats.", "note": "This is one small glass. Its step scatters from glass to glass by 0.6 to 1.2 V, depending on the layer, so only the mean of many is a prediction. A state's shares are as the DFT code divides it among the atoms, and another division would give other shares.", "zero_of_the_shifts": "The blank only adds HfO₂ to HfO₂, which should shift nothing, yet its vacuum step lies 0.21 ± 0.05 V from that of the stack with no layer, for an unknown cause. So the zero of these shifts is unsure by about that much, and those from the blank were mostly more negative than the measured ones.", "threshold_shift_of_all_cells_V": {"mean": 0.027, "standard_error": 0.071, "cells": 127, "mean_from_the_stack_with_no_layer": 0.244}, "r2SCAN": {"vacuum_step_hafnia_less_silica_eV": -1.484, "slab_gap_eV": 3.878, "highest_filled_state_shares": {"O": 0.94, "Si": 0.0, "Hf": 0.05, "Al": 0.01, "Ti": 0.0}, "lowest_empty_state_shares": {"O": 0.23, "Si": 0.0, "Hf": 0.12, "Al": 0.0, "Ti": 0.65}, "threshold_shift_V": -0.886, "largest_force_left_eV_per_angstrom": 0.088, "dopants": {"Al": {"effective_coordination_number": 3.86, "oxygen_bond_angstrom": 1.781, "share_of_its_oxygens_on_Si": 0.43, "share_of_its_oxygens_on_Hf": 0.71}, "Ti": {"effective_coordination_number": 4.45, "oxygen_bond_angstrom": 1.879, "share_of_its_oxygens_on_Si": 0.4, "share_of_its_oxygens_on_Hf": 0.7}}, "Si_O_Si_bridges": 44, "oxygens_on_one_Si": 8, "O_O_bonds": 0}, "structure_from_the_learned_potentials": {"cell_angstrom": [10.5, 10.5, 28.0], "elements": "O O Si O Si Si Si O O O O Si O O O O O O O Si O Si O Si O Si Si O O Si O Si O O O O O Si O O Si O Si Si O O Si O O O O Si Si O O O Si O Si O O O O O O O O Si O Si Si O O O O O Hf O O Hf Hf Hf O O Hf O O O O O Hf O O Hf Hf Hf Hf O O O O O Hf O Hf O O O Hf O O O O O O O Hf Hf Hf Hf Hf O Hf Hf O O O O O O Hf O O Hf O O O Hf O O Hf O O O O O O Al O O Al Ti O O Ti", "tags": "10101110010010010110101010010010010000111011101000000100111001110110001011212111111121122221121212111121122121122222111111212111111121111221111111111111111", "positions_angstrom": [[3.95, 1.38, 10.024], [4.858, 1.587, 7.666], [4.774, 6.596, 9.539], [4.294, 5.002, 6.745], [0.965, 3.68, 12.078], [5.305, 1.682, 10.93], [2.646, 7.634, 12.795], [9.667, 4.363, 6.149], [8.791, 8.791, 8.293], [0.444, 2.244, 11.451], [9.619, 6.216, 7.813], [8.195, 3.984, 6.77], [3.606, 5.664, 10.204], [8.882, 0.385, 5.198], [7.023, 5.058, 6.414], [0.328, 4.998, 11.338], [2.601, 3.229, 5.933], [1.715, 0.23, 13.681], [8.617, 2.809, 10.738], [2.325, 1.642, 6.034], [1.368, 7.45, 11.853], [7.65, 1.052, 6.044], [3.468, 9.017, 12.344], [9.894, 7.629, 8.549], [4.194, 10.476, 14.636], [5.708, 5.776, 7.002], [1.197, 8.036, 6.273], [9.524, 6.807, 12.722], [0.794, 8.129, 7.871], [0.125, 5.529, 6.719], [5.668, 7.028, 10.839], [8.999, 10.402, 8.298], [2.305, 1.253, 7.637], [5.209, 4.675, 11.981], [0.942, 1.291, 5.291], [7.701, 0.554, 7.596], [5.988, 5.991, 8.589], [3.509, 1.893, 8.544], [6.401, 0.456, 11.178], [7.417, 8.996, 12.744], [3.653, 5.036, 11.709], [0.524, 9.231, 5.421], [7.345, 0.061, 12.445], [2.991, 9.772, 13.744], [0.675, 3.749, 13.681], [8.339, 3.732, 8.367], [0.029, 6.6, 11.492], [3.242, 3.494, 8.553], [4.696, 9.592, 7.11], [5.389, 7.23, 6.34], [7.774, 2.646, 5.991], [4.857, 0.524, 6.409], [4.173, 8.086, 7.018], [7.441, 5.054, 10.613], [3.883, 7.493, 8.511], [3.593, 0.827, 5.425], [7.57, 3.62, 9.857], [3.346, 6.183, 12.848], [6.394, 5.769, 11.628], [1.544, 5.079, 7.379], [6.196, 0.616, 5.51], [8.857, 0.721, 12.289], [6.142, 2.816, 10.039], [9.997, 7.285, 10.122], [0.556, 6.672, 5.652], [9.418, 0.501, 9.767], [2.59, 3.835, 11.871], [10.387, 0.167, 5.778], [2.803, 8.039, 6.157], [2.924, 4.26, 7.148], [9.522, 1.537, 11.028], [10.269, 0.291, 7.388], [4.182, 3.894, 17.596], [8.474, 1.067, 20.005], [6.095, 4.564, 20.978], [2.543, 9.798, 20.148], [1.82, 6.31, 21.955], [5.031, 6.294, 19.249], [4.762, 1.944, 12.428], [1.602, 6.38, 17.912], [5.512, 6.478, 17.082], [5.813, 2.604, 17.2], [7.397, 6.614, 18.254], [8.556, 8.008, 19.982], [9.505, 1.061, 21.733], [7.552, 2.773, 18.441], [1.967, 2.831, 16.192], [6.093, 1.063, 20.986], [8.291, 2.811, 22.08], [3.15, 8.062, 21.917], [6.983, 6.316, 20.36], [9.632, 9.005, 14.398], [10.169, 3.223, 17.506], [1.82, 9.807, 21.959], [4.024, 8.087, 20.064], [6.984, 2.812, 20.361], [1.585, 2.604, 18.159], [8.289, 6.305, 22.075], [9.965, 6.179, 17.669], [1.877, 4.573, 18.711], [7.616, 1.642, 16.346], [2.442, 8.27, 14.321], [9.507, 4.562, 21.72], [0.318, 1.069, 18.639], [7.176, 5.071, 14.752], [3.146, 1.059, 21.906], [0.069, 2.803, 21.017], [7.854, 6.999, 15.354], [6.984, 9.813, 20.363], [8.516, 4.669, 19.905], [2.634, 6.435, 20.032], [8.289, 9.807, 22.086], [0.068, 6.309, 21.02], [0.067, 9.807, 21.028], [6.093, 8.063, 20.987], [0.78, 4.556, 22.793], [3.835, 4.545, 19.87], [4.078, 1.027, 20.082], [4.083, 9.827, 16.815], [8.674, 4.622, 17.735], [3.425, 4.446, 15.868], [9.13, 4.548, 15.632], [9.505, 8.062, 21.729], [9.009, 8.036, 17.996], [3.148, 4.563, 21.905], [0.506, 8.082, 18.626], [2.938, 0.922, 18.274], [3.09, 8.469, 18.157], [5.373, 8.345, 16.636], [5.106, 2.746, 19.424], [1.385, 9.856, 18.313], [5.036, 9.79, 19.525], [0.78, 1.062, 22.802], [8.802, 0.981, 17.928], [7.025, 6.217, 13.032], [5.149, 5.499, 15.259], [6.816, 4.593, 16.817], [1.819, 2.808, 21.953], [0.779, 8.056, 22.8], [3.443, 6.202, 16.998], [0.33, 10.366, 15.087], [5.306, 0.741, 17.289], [9.875, 9.814, 17.052], [2.66, 2.732, 20.087], [7.736, 9.782, 18.407], [1.41, 5.253, 15.976], [7.51, 3.337, 13.961], [8.126, 1.889, 14.685], [9.868, 1.61, 15.032], [4.861, 2.737, 15.307], [5.133, 1.508, 14.06], [8.415, 7.806, 13.766], [6.838, 0.815, 13.853], [1.942, 10.004, 16.365], [0.305, 3.795, 15.478]]}, "structure_after_r2SCAN": {"cell_angstrom": [10.5, 10.5, 28.0], "elements": "O O Si O Si Si Si O O O O Si O O O O O O O Si O Si O Si O Si Si O O Si O Si O O O O O Si O O Si O Si Si O O Si O O O O Si Si O O O Si O Si O O O O O O O O Si O Si Si O O O O O Hf O O Hf Hf Hf O O Hf O O O O O Hf O O Hf Hf Hf Hf O O O O O Hf O Hf O O O Hf O O O O O O O Hf Hf Hf Hf Hf O Hf Hf O O O O O O Hf O O Hf O O O Hf O O Hf O O O O O O Al O O Al Ti O O Ti", "tags": "10101110010010010110101010010010010000111011101000000100111001110110001011212111111121122221121212111121122121122222111111212111111121111221111111111111111", "positions_angstrom": [[3.967, 1.346, 9.997], [4.858, 1.587, 7.666], [4.787, 6.618, 9.523], [4.294, 5.002, 6.745], [1.052, 3.68, 11.881], [5.355, 1.685, 10.828], [2.724, 7.581, 12.714], [9.667, 4.363, 6.149], [8.791, 8.791, 8.293], [0.513, 2.252, 11.264], [9.619, 6.216, 7.813], [8.195, 3.984, 6.77], [3.635, 5.685, 10.195], [8.882, 0.385, 5.198], [7.023, 5.058, 6.414], [0.443, 4.999, 11.129], [2.601, 3.229, 5.933], [1.838, 0.226, 13.376], [8.626, 2.834, 10.727], [2.325, 1.642, 6.034], [1.461, 7.418, 11.751], [7.65, 1.052, 6.044], [3.606, 8.903, 12.2], [9.894, 7.629, 8.549], [4.277, 10.507, 14.419], [5.708, 5.776, 7.002], [1.197, 8.036, 6.273], [9.658, 6.707, 12.7], [0.794, 8.129, 7.871], [0.125, 5.529, 6.719], [5.688, 7.084, 10.797], [8.999, 10.402, 8.298], [2.305, 1.253, 7.637], [5.283, 4.723, 11.941], [0.942, 1.291, 5.291], [7.701, 0.554, 7.596], [5.988, 5.991, 8.589], [3.509, 1.893, 8.544], [6.467, 0.468, 11.044], [7.538, 9.003, 12.549], [3.714, 5.006, 11.665], [0.524, 9.231, 5.421], [7.401, 0.068, 12.316], [3.102, 9.765, 13.522], [0.724, 3.79, 13.455], [8.339, 3.732, 8.367], [0.113, 6.573, 11.42], [3.242, 3.494, 8.553], [4.696, 9.592, 7.11], [5.389, 7.23, 6.34], [7.774, 2.646, 5.991], [4.857, 0.524, 6.409], [4.173, 8.086, 7.018], [7.478, 5.09, 10.545], [3.883, 7.493, 8.511], [3.593, 0.827, 5.425], [7.584, 3.639, 9.833], [3.336, 6.084, 12.864], [6.444, 5.828, 11.542], [1.544, 5.079, 7.379], [6.196, 0.616, 5.51], [8.904, 0.802, 12.261], [6.153, 2.847, 9.957], [9.997, 7.317, 10.123], [0.556, 6.672, 5.652], [9.406, 0.497, 9.758], [2.683, 3.774, 11.742], [10.387, 0.167, 5.778], [2.803, 8.039, 6.157], [2.924, 4.26, 7.148], [9.559, 1.577, 10.962], [10.269, 0.291, 7.388], [4.273, 3.974, 17.323], [8.644, 1.161, 19.679], [6.263, 4.676, 20.65], [2.72, 9.918, 19.832], [1.988, 6.422, 21.627], [5.205, 6.414, 18.927], [4.839, 1.985, 12.311], [1.785, 6.536, 17.616], [5.714, 6.614, 16.76], [5.955, 2.727, 16.934], [7.569, 6.698, 17.958], [8.715, 8.121, 19.66], [9.673, 1.174, 21.405], [7.75, 2.878, 18.135], [2.128, 2.974, 15.873], [6.261, 1.176, 20.658], [8.459, 2.924, 21.752], [3.318, 8.174, 21.588], [7.151, 6.428, 20.032], [9.771, 9.039, 14.163], [10.379, 3.399, 17.188], [1.988, 9.92, 21.631], [4.192, 8.196, 19.745], [7.152, 2.925, 20.032], [1.78, 2.732, 17.836], [8.457, 6.418, 21.747], [10.145, 6.292, 17.37], [2.026, 4.708, 18.401], [7.756, 1.757, 16.054], [2.513, 8.309, 14.189], [9.675, 4.674, 21.392], [0.469, 1.214, 18.282], [7.353, 5.071, 14.513], [3.314, 1.172, 21.578], [0.237, 2.916, 20.689], [7.941, 7.102, 15.224], [7.152, 9.926, 20.035], [8.687, 4.78, 19.587], [2.803, 6.554, 19.71], [8.457, 9.92, 21.758], [0.236, 6.421, 20.691], [0.235, 9.92, 20.7], [6.261, 8.176, 20.659], [0.948, 4.669, 22.465], [3.985, 4.669, 19.511], [4.246, 1.141, 19.764], [4.218, 9.941, 16.572], [8.843, 4.742, 17.443], [3.589, 4.601, 15.568], [9.261, 4.682, 15.353], [9.674, 8.174, 21.401], [9.171, 8.124, 17.666], [3.316, 4.676, 21.577], [0.644, 8.199, 18.354], [3.104, 1.021, 17.963], [3.196, 8.555, 17.862], [5.508, 8.474, 16.352], [5.292, 2.852, 19.097], [1.512, 9.974, 18.038], [5.195, 9.9, 19.171], [0.948, 1.174, 22.474], [8.946, 1.069, 17.588], [7.134, 6.306, 12.895], [5.328, 5.591, 14.998], [6.964, 4.669, 16.557], [1.987, 2.921, 21.625], [0.947, 8.168, 22.472], [3.631, 6.307, 16.723], [0.47, 10.421, 14.82], [5.466, 0.862, 16.955], [10.022, 9.889, 16.759], [2.838, 2.844, 19.76], [7.874, 9.884, 18.083], [1.576, 5.41, 15.662], [7.666, 3.365, 13.679], [8.273, 1.904, 14.381], [9.996, 1.634, 14.815], [4.996, 2.859, 15.06], [5.221, 1.539, 13.919], [8.534, 7.836, 13.622], [6.889, 0.812, 13.712], [2.07, 10.12, 16.099], [0.473, 3.952, 15.254]]}, "run_times": ["melt and quench of 2 cells with the learned potential PET-MAD, 64 runs (155 atoms): 1,878 to 4,129 s each on 4 vCPUs (AMD EPYC, Intel Xeon).", "r²SCAN relaxation, 128 runs (155 atoms): 105 to 705 s each on 16 vCPUs (AMD EPYC, Intel Xeon).", "HSE06 single point, 4 runs (155 atoms): 358 to 824 s each on 16 vCPUs (AMD EPYC, Intel Xeon)."]}